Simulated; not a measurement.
{"formula": "Cs2LiAl3F12", "space_group": "R-3m", "property": "large polarons", "method": {"name": "r²SCAN, by Fröhlich's model and Feynman's solution of it, from the band masses, the Born charges and the vibrations at Γ", "program": "dft", "known_error": "In our tests on six simple semiconductors and halides, the electrons' coupling lay within 20% of the value that follows from measurements in five (listed by Devreese, arXiv:cond-mat/0004497) and was half of it in CuCl (whose measured phonon we took from memory), and holes, edges of d or f bands and compounds of Pb, Bi or Po weren't tested."}, "notes": ["Masses are in electron masses, at the polar phonons' energy from each band edge, and α is the Fröhlich coupling. The model leaves out short-range forces, which can trap a carrier whatever its α.", "Here k is in the reciprocal vectors of the cell that is given.", "The remaining notes are on the crystal's structure and ground state.", "The gap of a halide in r²SCAN is typically 25 to 35% too narrow, by our tests."], "structure": {"cell": {"a": 6.974, "c": 17.488}, "sites": [["Cs", "6c", 0, 0, 0.373], ["Li", "3a", 0, 0, 0], ["Al", "9d", 0.5, 0, 0.5], ["F", "18h", 0.1255, 0.8745, 0.1821], ["F", "18h", 0.1385, 0.8615, 0.9317]], "relaxed_in": "r²SCAN", "starting_structure": "a measured one from the Crystallography Open Database"}, "values": {"electron_frohlich_coupling": 4.92, "electron_polaron_binding_meV": 211, "electron_polaron_mass_m_e": 1.9, "hole_frohlich_coupling": null, "hole_polaron_binding_meV": null, "hole_polaron_mass_m_e": null, "mean_longitudinal_polar_phonon_meV": 40}, "ground_state": {"method": "r²SCAN", "program": "dft", "energy_above_hull_meV_per_atom": 0, "magnetic_order": "none"}, "notes_on_the_results": {"notes": ["ε∞ is 2.07 and ε₀ is 7.27, and 1/ε∞ − 1/ε₀, as a mean over directions, is 0.343. The longitudinal polar modes that screen most lie between 10 and 93 meV. One mean stands for them only roughly.", "Electrons, at Γ: the conductivity mass is 0.50, and α uses ⟨√m⟩² = 0.50. Summed over the polar modes, α is 4.92, and with a mean phonon of 40 meV the length √(ħ/2mω) is 13.8 Å. The polaron is bound by 211 meV, and its mass is 1.9.", "Holes, at a point near k = (0.21, 0, 1.31): the conductivity mass is 11, and α uses ⟨√m⟩² = 13. Summed over the polar modes, α is 25.55, and with a mean phonon of 40 meV the length √(ħ/2mω) is 2.7 Å. The polaron is bound by 2880 meV, and its mass is 110000. With the band's anisotropy, the coupling adds to the polaron's mass, to first order, as α = 30.67 would in a round band. By direction and band, the masses run from about 3.9 to 44 or more, so one mass stands for them only roughly. The polaron's binding and mass are unsure, since so strongly coupled a carrier may well trap itself and hop, which a large polaron's model doesn't describe. Many carriers would lie further from the edge than the band was followed, so the conductivity mass and the polaron's mass are rough. None of these numbers for the holes counts as a value, since in some directions their band turns back short of the energy at which its mass is fitted, so that the fitted masses jump from one direction to the next.", "Each band within 0.12 eV of an edge is calculated out to 0.4 Å⁻¹ from it, and interpolated smoothly between the calculated directions. The conductivity mass is from the carriers' mean squared speed in those bands, by Boltzmann's weights. Their kT is set to two fifths of the phonons' energy, so that a parabolic band's current would be carried at that energy.", "For the coupling and the range of masses, a band is taken as a parabola in each direction, which understates α and the polaron's mass where it flattens further out. Where it doesn't reach the phonons' energy, the parabola is fitted where it comes nearest to that, and is rough. In the coupling, a split-off band counts by its Boltzmann factor at 300 K, or is left out if it's over 0.04 eV away and flat in some direction. A polaron's mass is the conductivity mass times the factor that Feynman's whole solution gives for the ellipsoid that best fits its band."]}, "run_times": {"this_property": ["r²SCAN DFPT Γ-point phonons, permittivity and Born charges with their ground state (18 atoms, 50 k-points, further k-points of its own for the field's response): 27 s on 16 vCPUs (AMD EPYC).", "r²SCAN single point with band energies, 2 runs (18 atoms, 50 k-points): 9 s (bands at 56 k-points) and 16 s (bands at 197 k-points) on 16 vCPUs (AMD EPYC).", "r²SCAN single point with band energies (18 atoms, 50 k-points, bands at 1 k-point): 9 s on 4 vCPUs (AMD EPYC).", "Together these used 14 vCPU-minutes."]}}